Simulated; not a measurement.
{"formula": "LiGd2Ru", "space_group": "Fm-3m", "property": "magnetic ground state among collinear orders", "method": {"name": "r²SCAN", "program": "dft", "known_error": "On compounds whose moments are Gd's in our tests, it told rightly whether a magnet has a net moment or is an antiferromagnet in 74 of 88, and gave a net moment to 14 of the 68 antiferromagnets. Its competing phases and elements may have used any of our builds. Put on one zero, their energies agreed within 0.13 meV per atom in nine of ten, but about one magnetic run in fifty ended in another state."}, "notes": ["The moments are spins alone, and a site's is that within a sphere whose radius is about 0.4 of its atom's shortest bond.", "The polarisation is averaged over about 0.1 eV.", "r²SCAN can give a metal moments that are too large, or that the real one lacks, and can choose the wrong order."], "caution": "Some of these results are doubtful; see the notes after them.", "structure": {"cell": {"a": 7}, "sites": [["Li", "4a", 0, 0, 0], ["Gd", "8c", 0.25, 0.25, 0.25], ["Ru", "4b", 0.5, 0.5, 0.5]], "relaxed_in": "r²SCAN", "starting_structure": "a calculated one from the Materials Project"}, "values": {"magnetic_order": "ferromagnetic", "kind_of_order_is_decided_in_this_method": true, "net_moment_μB_per_formula_unit": 14.69, "magnetisation_T": 2.0, "site_moments_μB": {"Li": 0.13, "Gd": 7.2, "Ru": -0.5}, "spin_polarisation_at_fermi_level_percent": 50, "list_of_orders": [{"order": "the ground state's order (spins opposed in none of the Ru–Ru pairs at 4.95 Å, none of the Gd–Gd pairs at 3.50 Å and all of the Gd–Ru pairs at 3.03 Å)", "energy_meV_per_magnetic_atom": 0}, {"order": "spins opposed in half of the Ru–Ru pairs at 4.95 Å, half of the Gd–Gd pairs at 3.50 Å and 3/4 of the Gd–Ru pairs at 3.03 Å (0.3 μB on Ru)", "energy_meV_per_magnetic_atom": 11.3}, {"order": "spins opposed in 2/3 of the Gd–Gd pairs at 3.50 Å (no moment on Ru)", "energy_meV_per_magnetic_atom": 18.0}]}, "ground_state": {"method": "r²SCAN", "program": "dft", "energy_above_hull_meV_per_atom": 16}, "notes_on_the_results": {"notes": ["By their coarse meshes of k-points, the list's energies can be several meV off.", "The opposed moments on Ru are too small to count in the order's name, and over 0.5 μB they would make it ferrimagnetic.", "This is the lowest state found from seven collinear starts. The list's distances and energies, per Gd, are from rougher runs with fewer k-points, on the structure relaxed from parallel spins. The list leaves out further states, from +19.4 up."]}}